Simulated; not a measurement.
{"formula": "Sr2Pd6BAs", "space_group": "R-3m", "property": "electric field gradients and quadrupole couplings", "method": {"name": "r²SCAN", "program": "dft", "known_error": "In our tests on 74 crystals, 83 quadrupole couplings of various elements lay typically 10% from the measured ones, and within 25% four times in five, though small ones can be far off."}, "notes": ["The gradients are for atoms at rest. Vzz is the tensor's principal value of largest size. A coupling is the size of eQVzz/h, for the isotope's tabulated quadrupole moment Q (Stone, IAEA, INDC(NDS)-0833, 2021)."], "caution": "Some of these results are doubtful; see the notes after them.", "values": {"sites": {"Sr": {"Vzz_1e21_V_per_m2": 0.07, "asymmetry": 0.0, "isotope": "87Sr", "quadrupole_coupling_size_MHz": 0.537, "highest_NQR_line_MHz": 0.089}, "Pd": {"Vzz_1e21_V_per_m2": null}, "B": {"Vzz_1e21_V_per_m2": 0.15, "asymmetry": 0.0, "isotope": "11B", "quadrupole_coupling_size_MHz": 0.151, "highest_NQR_line_MHz": 0.075}, "As": {"Vzz_1e21_V_per_m2": -6.37, "asymmetry": 0.0, "Vzz_axis": "along c", "isotope": "75As", "quadrupole_coupling_size_MHz": 47.9, "highest_NQR_line_MHz": 23.9}}}, "structure": {"cell": {"a": 5.909, "c": 18.382}, "sites": [["Sr", "6c", 0, 0, 0.222], ["Pd", "18h", 0.1592, 0.8408, 0.6067], ["B", "3a", 0, 0, 0], ["As", "3b", 0, 0, 0.5]], "relaxed_in": "r²SCAN", "starting_structure": "a calculated one from the Alexandria database"}, "ground_state": {"method": "r²SCAN", "program": "dft", "energy_above_hull_meV_per_atom": 32, "magnetic_order": "none"}, "notes_on_the_results": {"notes": ["In 10²¹ V/m², Vzz comes out as −5.7 (asymmetry 0.53) at Pd. That isn't given as a value, since it's what is left of large parts that cancel, on which our codes have disagreed.", "By Löwdin's projections, As's p orbital along the axis of Vzz holds 1.31 electrons, and the two across it 1.23 each on average. These counts move charge from anions to cations, so they compare only between sites with like neighbours, and to about 0.03 electron. In our tests an imbalance of under 0.2 electron followed the gradient poorly.", "At Sr and B, a coarser mesh of k-points may change the gradient by up to a quarter, or by 0.04 × 10²¹ V/m² where it is small."]}, "run_times": {"this_property": ["r²SCAN single point with electric field gradients, 2 runs (10 atoms): 15 s (11×11×11 k-mesh) and 21 s (2,646 k-points) on 16 vCPUs (AMD EPYC).", "r²SCAN single point (10 atoms, 675 k-points): 30 s on 4 vCPUs (AMD EPYC).", "Together these used 12 vCPU-minutes."]}}